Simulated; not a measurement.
{"formula": "TlBi3O4Cl2", "space_group": "Amm2", "property": "spin–orbit splittings at the band edges", "method": {"name": "r²SCAN with spin–orbit coupling", "program": "dft", "known_error": "In our tests on 11 semiconductors with no atom heavier than tellurium, r²SCAN's split-off energies were typically 5% under the measured ones (in Carrier and Wei, arXiv:cond-mat/0403409), while its gaps are usually too narrow, and its spin splittings have had only one test against measurement (Sakano et al., arXiv:1205.3005)."}, "notes": ["The bands, and so the gap, were made self-consistent with spin–orbit coupling, with no atom moved.", "Coordinates of k are in the reciprocal axes of the conventional cell.", "The remaining notes are on the crystal's structure and ground state.", "The gap in r²SCAN+rVV10 is typically 20 to 30% too narrow, by our tests.", "With spin–orbit coupling a gap in r²SCAN+rVV10 is usually too narrow, so it needn't be nearer the real one than the gap without."], "values": {"r²SCAN_gap_without_the_coupling_eV": 1.93, "r²SCAN_gap_with_the_coupling_eV": 1.65, "valence_top_at": "near k = (0.5, 0.51, 0.02)", "conduction_bottom_at": "near k = (0.04, 0, 0)", "valence_spin_splitting_meV": 9, "conduction_spin_splitting_meV": 85, "conduction_spin_splitting_coefficient_α_eV_Å": 0.91}, "structure": {"cell": {"a": 5.56, "b": 5.54, "c": 12.682}, "sites": [["Tl", "2a", 0, 0, 0], ["Bi", "2a", 0, 0, 0.2784], ["Bi", "2b", 0.5, 0, 0.4565], ["Bi", "2b", 0.5, 0, 0.7791], ["O", "8f", 0.2607, 0.24, 0.3673], ["Cl", "2a", 0, 0, 0.6511], ["Cl", "2b", 0.5, 0, 0.1385]], "relaxed_in": "r²SCAN+rVV10", "starting_structure": "a calculated one, made by putting other elements into a structure from the Materials Project or the Crystallography Open Database and relaxing it with the learned potential PET-OMat"}, "ground_state": {"method": "r²SCAN+rVV10", "program": "dft", "energy_above_hull_meV_per_atom": 0, "magnetic_order": "none"}, "notes_on_the_results": {"notes": ["Without the coupling, neither edge is a threefold level that lies clear of the other bands, so no split-off energy is given.", "Spins at the valence edge: the band's two branches lie 9.0 meV apart. The edge is a valley away from the k-points at which time reversal makes them meet, so it has no linear coefficient.", "Spins at the conduction edge: the band's two branches lie 85 meV apart. The edge lies 0.047 Å⁻¹ from Γ, where time reversal makes them meet, and 17 meV lower than the band there. Near Γ they part by 2αk, with a linear coefficient α of 0.91 eV Å across [0 0 1] and next to nothing along it. The spins circle round the point at right angles to k, in Rashba's pattern. Their component along any one axis makes up at most 51% of their squared length, with each direction of k weighted by its splitting squared. Rashba's pattern makes up 100% of the spins' squared length, with the same weights."]}, "run_times": {"this_property": ["r²SCAN single point, 2 runs (10 atoms): 5 s (48 k-points) and 24 s (200 k-points) on 4 vCPUs.", "r²SCAN single point with band energies, 2 runs (10 atoms, 48 k-points): 5 s (bands at 11 k-points) and 21 s (bands at 63 k-points) on 4 vCPUs.", "r²SCAN+SOC single point with band energies (10 atoms, 48 k-points, with a search for the band edges over many further k-points): 46 s on 16 vCPUs (Intel Xeon).", "Together these used 16 vCPU-minutes."]}}